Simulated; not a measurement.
{"formula": "Ba2Ca3Zn2", "space_group": "Cmmm", "property": "plasma frequency and Fermi velocity", "method": {"name": "r²SCAN", "program": "The DFT code and BoltzTraP2 26.3.1", "known_error": "In our tests on 28 metals, its plasma frequencies missed the measured ones by 13% in the median and were mostly too high, most of all in the magnets Fe and FeSn, at 1.7 and 2.6 times the measured."}, "notes": ["BoltzTraP2 interpolated the bands from 1017 irreducible k-points. The sums over the Fermi surface are at 300 K, without spin–orbit coupling. The plasma frequency is Drude's, unscreened. All electrons are taken to have one mean free path λ, which isn't calculated. Correlations that make electrons heavier are left out."], "structure": {"cell": {"a": 3.932, "b": 34.049, "c": 3.891}, "sites": [["Ba", "4i", 0, 0.1903, 0], ["Ca", "2c", 0.5, 0, 0.5], ["Ca", "4i", 0, 0.0824, 0], ["Zn", "4j", 0, 0.3726, 0.5]], "relaxed_in": "r²SCAN", "starting_structure": "a calculated one from the Alexandria database"}, "values": {"plasma_frequency_eV": 3.04, "rms_fermi_velocity_1e5_m_per_s": 3.59, "resistivity_times_mean_free_path_1e-16_ohm_m2": 20.9, "lowest_plasma_frequency_eV": 2.76, "highest_plasma_frequency_eV": 3.21, "resistivity_times_mean_free_path_along_best_axis_1e-16_ohm_m2": 17.3, "resistivity_times_mean_free_path_along_worst_axis_1e-16_ohm_m2": 28.1}, "ground_state": {"method": "r²SCAN", "program": "dft", "energy_above_hull_meV_per_atom": 35, "magnetic_order": "none"}, "notes_on_the_results": {"notes": ["The plasma frequency is 3.21 eV along c, 3.15 along a and 2.76 along b, with a root mean square of 3.04. On their own k-mesh, these sums have 1.03 states per eV and atom at the Fermi level.", "The resistivity times λ is 17.3 × 10⁻¹⁶ Ω m² along c, 19.8 along a and 28.1 along b, with a harmonic mean of 20.9."]}, "run_times": {"this_property": ["r²SCAN single point with band energies (7 atoms, 180 k-points, bands at 65 k-points): 25 s on 4 vCPUs (AMD EPYC).", "r²SCAN single point with band energies, 6 runs (7 atoms, 180 k-points): from 8 s (bands at 169 k-points) to 32 s (bands at 1,017 k-points) on 16 vCPUs (AMD EPYC), summing to 1.9 min.", "BoltzTraP2, band interpolation and Boltzmann transport, 4 runs (7 atoms, 6 bands): from 3 s (65 irreducible k-points) to 6 s (1,017 irreducible k-points) on 4 vCPUs, summing to 18 s.", "Together these used 33 vCPU-minutes."]}}